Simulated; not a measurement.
{"material": "amorphous Nb₀.₉Zr₀.₁O₂.₄₅ on monolayer WS₂", "family": "amorphous insulators on monolayer channels", "design": {"channel": "WS2", "host": "Nb", "guest": "Zr", "share": 0.1, "nitrogen": 0}, "what": "one periodic stack of amorphous Nb₀.₉Zr₀.₁O₂.₄₅ and monolayer WS₂, with two interfaces", "formula": "Nb28W12Zr3H8O80S24", "method": "A stack is periodic, with one perfect trigonal prismatic sheet of 12 formula units between the two faces of a film of the insulator. The film was melted and quenched alone by the learned potential PET-MAD, with every mass set to 25 u, and four hydrogens on each face, which extra anions balance (two H₂O in an oxide). Restraints kept it within 21 Å, the anions apart, and each hydrogen on an anion near its face. That potential, with D3's dispersion, laid the sheet on the film and set the stack's height. Then r²SCAN+rVV10 relaxed its atoms for up to about eight steps at Γ, and r²SCAN at one other k-point lined up the sheet and the film's middle by the potentials at their atoms. The insulator's edges are medians over 6 cells of the glass alone, which PET-MAD quenched and r²SCAN relaxed. They are from PBE0 with 1/ε∞ of exact exchange, in one snapshot of PET-MAD's zero-point and 300 K vibrations. The sheet is cut from the 2H crystal, as r²SCAN+rVV10 relaxes that. Its edges are the free sheet's in HSE06, each moved as spin–orbit coupling moves r²SCAN's. The code is our DFT code, but for the crystal, the spin–orbit shifts and the glass's ε∞, which are VASP's.", "check_against_measurements": {"summary": "This method failed its check, against 20 barriers for holes by photoemission on MoS₂ and WS₂ of one or more layers. A change of insulator was 1.31 eV off (root mean square), where 0.5 was allowed and predicting no change gives 1.28. The values were 1.0 eV off, and the worst, one each of TiO₂ and ZnO, 2.5 eV. Three changes of channel on silica were 0.95 eV off, against 0.57. Six conduction edges by internal photoemission were from 0.4 eV too low to 1.4 eV too high. These figures are from before hydrogen was tethered to the anions in the melt. The channel's gap, which the barrier for electrons subtracts, is unchecked, as are the density, the permittivity and the bonds.", "properties": {}}, "caveats": ["The barriers rest on the dipoles of the film's faces, which the potential and the assumed amount of hydrogen set, and the standard errors leave that out. The potential feels no long-range field, and nothing keeps a film unpolarised. So a stack's barriers are for the film's middle, between faces whose own can differ by 2 eV. An insulator that is grown on a sheet may meet it quite differently, and its screening of the sheet's gap isn't included.", "A stack has a gap if r²SCAN gives it over 0.3 eV at its one k-point. The others are averaged in, and the mean is unsound if they are the majority.", "By our own rule, a cell is partly crystallised if its cations' strongest Bragg peak is over half a perfect crystal's. Glassy ones have 0.15 to 0.4 of it, and some lie between.", "The hybrid's gaps of these glasses can miss those of real films by about 2 eV either way. Silica's is 9.9 eV against a measured 8.9 (Afanas'ev and Stesmans, 2000).", "The quick quench leaves defects in some films, such as molecules of water, or silicon with under four anions."], "this_stack": {"electron_barrier_ev": 0.386, "hole_barrier_ev": 2.903, "r2scan_gap_at_one_k_point_ev": 1.637}, "mean_of_all_stacks": {"electron_barrier_ev": 0.109, "hole_barrier_ev": 3.181, "percent_with_a_gap": 100.0}, "partly_crystallised": false, "strongest_bragg_peak_of_the_cations": 0.363, "closest_pair_across_without_hydrogen": {"atoms": "S–O", "angstrom": 2.99}, "hydrogens_on_no_anion": 0, "oxygens_with_two_or_more_hydrogens": 2, "quench_ps": 13.8, "structure_from_learned_potential": {"lattice_angstrom": [[10.97, 0.0, 0.0], [-5.485, 9.5, 0.0], [0.0, 0.0, 24.776]], "sites_fractional": [["W", 0.1707, 0.6626, 0.0655], ["S", 0.8367, 0.3288, 0.0026], ["S", 0.837, 0.3301, 0.1288], ["W", 0.3371, 0.9953, 0.0665], ["S", 0.0036, 0.6634, 0.0027], ["S", 0.0039, 0.6618, 0.1285], ["W", 0.1702, 0.162, 0.0666], ["S", 0.8365, 0.8287, 0.0038], ["S", 0.8364, 0.8284, 0.1296], ["W", 0.3364, 0.4955, 0.0658], ["S", 0.0026, 0.1603, 0.0039], ["S", 0.0032, 0.1627, 0.1293], ["W", 0.5037, 0.829, 0.0652], ["S", 0.1693, 0.4948, 0.0025], ["S", 0.1697, 0.4964, 0.1287], ["W", 0.5035, 0.3301, 0.066], ["S", 0.1703, 0.9951, 0.0044], ["S", 0.1705, 0.9954, 0.1297], ["W", 0.6695, 0.6617, 0.0662], ["S", 0.3358, 0.328, 0.0033], ["S", 0.3371, 0.3296, 0.1292], ["W", 0.8359, 0.9947, 0.0666], ["S", 0.5035, 0.6616, 0.0023], ["S", 0.5026, 0.6625, 0.1287], ["W", 0.6706, 0.1628, 0.0659], ["S", 0.3368, 0.8301, 0.0024], ["S", 0.338, 0.8286, 0.1281], ["W", 0.8366, 0.4958, 0.0656], ["S", 0.5025, 0.1622, 0.0037], ["S", 0.5046, 0.1641, 0.1285], ["W", 0.0031, 0.8285, 0.0666], ["S", 0.6698, 0.4956, 0.0027], ["S", 0.6709, 0.496, 0.129], ["W", 0.0032, 0.3288, 0.0659], ["S", 0.6712, 0.9966, 0.0029], ["S", 0.669, 0.9959, 0.129], ["O", 0.2753, 0.3211, 0.4532], ["O", 0.7234, 0.3727, 0.3475], ["O", 0.1568, 0.8855, 0.3196], ["O", 0.8222, 0.9874, 0.6974], ["O", 0.3701, 0.7918, 0.7365], ["O", 0.2982, 0.1513, 0.8998], ["O", 0.9575, 0.2499, 0.7558], ["O", 0.6481, 0.0358, 0.7746], ["O", 0.2692, 0.9742, 0.7025], ["O", 0.1437, 0.3273, 0.5398], ["O", 0.7166, 0.5817, 0.7301], ["O", 0.5318, 0.3146, 0.4607], ["Nb", 0.2789, 0.6212, 0.7048], ["O", 0.6482, 0.7772, 0.7988], ["O", 0.0898, 0.0969, 0.721], ["O", 0.2409, 0.2597, 0.8044], ["O", 0.6271, 0.4515, 0.6326], ["Zr", 0.9127, 0.6943, 0.5088], ["Zr", 0.5279, 0.2154, 0.3087], ["O", 0.1303, 0.4832, 0.4234], ["O", 0.5226, 0.695, 0.545], ["Nb", 0.6455, 0.3822, 0.6943], ["O", 0.7862, 0.9948, 0.5775], ["Nb", 0.0891, 0.7015, 0.2897], ["O", 0.8046, 0.044, 0.4668], ["O", 0.1587, 0.9824, 0.8086], ["Nb", 0.0995, 0.9387, 0.7363], ["Nb", 0.7611, 0.522, 0.3057], ["O", 0.8669, 0.4792, 0.6951], ["Nb", 0.3002, 0.6567, 0.3806], ["O", 0.7396, 0.3564, 0.78], ["Nb", 0.9455, 0.5293, 0.7751], ["Nb", 0.6751, 0.789, 0.3626], ["O", 0.9416, 0.7911, 0.4388], ["Nb", 0.7746, 0.9548, 0.7704], ["Nb", 0.9896, 0.6598, 0.6582], ["Nb", 0.0245, 0.877, 0.3739], ["Nb", 0.8914, 0.9025, 0.6053], ["O", 0.8662, 0.4991, 0.483], ["O", 0.1607, 0.0545, 0.4033], ["O", 0.7192, 0.7323, 0.6308], ["Nb", 0.6329, 0.1883, 0.8198], ["O", 0.0295, 0.1035, 0.6217], ["Nb", 0.6023, 0.591, 0.5803], ["O", 0.7242, 0.2277, 0.4512], ["Nb", 0.9653, 0.2589, 0.8365], ["O", 0.539, 0.8951, 0.4503], ["O", 0.0298, 0.9085, 0.5581], ["O", 0.5209, 0.0838, 0.3701], ["O", 0.2559, 0.6182, 0.5319], ["O", 0.4071, 0.2593, 0.3578], ["O", 0.7177, 0.9916, 0.3554], ["Nb", 0.2291, 0.9581, 0.5381], ["O", 0.3313, 0.06, 0.4794], ["Nb", 0.6927, 0.3429, 0.497], ["O", 0.1986, 0.8018, 0.2282], ["O", 0.4071, 0.4393, 0.5913], ["O", 0.9455, 0.6693, 0.3474], ["O", 0.8545, 0.21, 0.6434], ["O", 0.999, 0.4493, 0.8333], ["O", 0.4836, 0.7319, 0.3447], ["O", 0.4043, 0.086, 0.2494], ["O", 0.1257, 0.7824, 0.5068], ["O", 0.2658, 0.1434, 0.575], ["O", 0.1558, 0.6625, 0.6499], ["O", 0.6704, 0.2318, 0.5622], ["O", 0.8911, 0.8477, 0.7683], ["O", 0.9905, 0.8425, 0.6628], ["O", 0.9146, 0.0578, 0.822], ["O", 0.0343, 0.7166, 0.7423], ["O", 0.1114, 0.5312, 0.7435], ["Nb", 0.6437, 0.0541, 0.4109], ["O", 0.6773, 0.5235, 0.5303], ["O", 0.3365, 0.498, 0.8595], ["O", 0.092, 0.2541, 0.8856], ["O", 0.8761, 0.6171, 0.8269], ["O", 0.3713, 0.534, 0.7408], ["Nb", 0.7473, 0.6646, 0.7944], ["O", 0.918, 0.6295, 0.5911], ["Nb", 0.6838, 0.0919, 0.6049], ["O", 0.5531, 0.9591, 0.6512], ["O", 0.5992, 0.1977, 0.6779], ["O", 0.1666, 0.3505, 0.662], ["Nb", 0.6861, 0.8886, 0.5019], ["O", 0.68, 0.7692, 0.4345], ["O", 0.5607, 0.9397, 0.5472], ["Nb", 0.2333, 0.4699, 0.477], ["O", 0.2793, 0.7905, 0.4043], ["O", 0.4634, 0.109, 0.7843], ["Nb", 0.3895, 0.7587, 0.5744], ["O", 0.3886, 0.6677, 0.6375], ["Zr", 0.4595, 0.0019, 0.7166], ["O", 0.7875, 0.1896, 0.8643], ["O", 0.5699, 0.507, 0.8258], ["O", 0.6778, 0.6328, 0.3297], ["O", 0.179, 0.6058, 0.3164], ["O", 0.3899, 0.5991, 0.441], ["Nb", 0.4038, 0.4142, 0.784], ["O", 0.6766, 0.1394, 0.2713], ["Nb", 0.1454, 0.1018, 0.8628], ["O", 0.4731, 0.3402, 0.7309], ["O", 0.5575, 0.2091, 0.8839], ["O", 0.3248, 0.8959, 0.5832], ["Nb", 0.9937, 0.1969, 0.6867], ["O", 0.9154, 0.5786, 0.2532], ["Nb", 0.2228, 0.2809, 0.5945], ["Nb", 0.3404, 0.2065, 0.4272], ["O", 0.6107, 0.3957, 0.2617], ["O", 0.0019, 0.941, 0.901], ["O", 0.8843, 0.8956, 0.3419], ["O", 0.7861, 0.7892, 0.5344], ["H", 0.41, 0.1292, 0.215], ["H", 0.706, 0.0896, 0.2964], ["H", 0.268, 0.902, 0.2337], ["H", 0.6208, 0.0721, 0.2438], ["H", 0.4584, 0.1853, 0.8914], ["H", 0.9972, 0.8513, 0.9035], ["H", 0.2573, 0.4227, 0.8792], ["H", 0.4102, 0.5512, 0.8852]]}, "structure_after_r2scan": {"lattice_angstrom": [[10.97, 0.0, 0.0], [-5.485, 9.5, 0.0], [0.0, 0.0, 24.776]], "sites_fractional": [["W", 0.2061, 0.6564, 0.0703], ["S", 0.8729, 0.3227, 0.0066], ["S", 0.8727, 0.3231, 0.1337], ["W", 0.3731, 0.9893, 0.0706], ["S", 0.0393, 0.6568, 0.0069], ["S", 0.0385, 0.6543, 0.1334], ["W", 0.2061, 0.1566, 0.0702], ["S", 0.8721, 0.8216, 0.0082], ["S", 0.8721, 0.822, 0.1344], ["W", 0.3724, 0.4897, 0.0706], ["S", 0.0386, 0.1557, 0.0073], ["S", 0.0399, 0.1568, 0.134], ["W", 0.5396, 0.823, 0.0703], ["S", 0.206, 0.4894, 0.0069], ["S", 0.2056, 0.4898, 0.1338], ["W", 0.5397, 0.323, 0.0704], ["S", 0.2055, 0.9882, 0.0077], ["S", 0.2062, 0.9903, 0.1335], ["W", 0.7053, 0.6551, 0.0709], ["S", 0.3731, 0.3237, 0.0073], ["S", 0.3729, 0.323, 0.1338], ["W", 0.8728, 0.9895, 0.0709], ["S", 0.5393, 0.6558, 0.0071], ["S", 0.5389, 0.6562, 0.134], ["W", 0.7067, 0.1564, 0.0702], ["S", 0.3731, 0.8232, 0.0069], ["S", 0.3732, 0.8226, 0.1337], ["W", 0.8724, 0.4892, 0.07], ["S", 0.5396, 0.1559, 0.0072], ["S", 0.5406, 0.1565, 0.1337], ["W", 0.0391, 0.8219, 0.0712], ["S", 0.7055, 0.4895, 0.0069], ["S", 0.7066, 0.489, 0.1339], ["W", 0.0392, 0.3228, 0.0704], ["S", 0.707, 0.9895, 0.007], ["S", 0.7057, 0.9896, 0.1339], ["O", 0.2628, 0.3307, 0.4544], ["O", 0.7064, 0.3767, 0.3484], ["O", 0.1377, 0.8951, 0.3206], ["O", 0.822, 0.9782, 0.6909], ["O", 0.3665, 0.7786, 0.7378], ["O", 0.2981, 0.1535, 0.8989], ["O", 0.9541, 0.2383, 0.7529], ["O", 0.6536, 0.0359, 0.7675], ["O", 0.2681, 0.9689, 0.7041], ["O", 0.1172, 0.333, 0.5379], ["O", 0.7109, 0.571, 0.7297], ["O", 0.5178, 0.3255, 0.4615], ["Nb", 0.2802, 0.6123, 0.702], ["O", 0.645, 0.7743, 0.793], ["O", 0.0877, 0.0935, 0.7159], ["O", 0.2426, 0.2569, 0.8026], ["O", 0.6025, 0.4458, 0.6329], ["Zr", 0.8947, 0.6966, 0.5069], ["Zr", 0.5099, 0.2245, 0.3089], ["O", 0.1165, 0.4928, 0.4241], ["O", 0.5092, 0.7059, 0.5474], ["Nb", 0.6426, 0.3759, 0.6899], ["O", 0.7621, 0.9881, 0.5795], ["Nb", 0.0756, 0.7089, 0.2906], ["O", 0.7834, 0.0482, 0.4696], ["O", 0.1538, 0.9822, 0.8066], ["Nb", 0.0951, 0.9363, 0.7349], ["Nb", 0.748, 0.5284, 0.3071], ["O", 0.8636, 0.4844, 0.6865], ["Nb", 0.2835, 0.6606, 0.3802], ["O", 0.7373, 0.3462, 0.7701], ["Nb", 0.9404, 0.5238, 0.7677], ["Nb", 0.6595, 0.7939, 0.3642], ["O", 0.9117, 0.7864, 0.4372], ["Nb", 0.7706, 0.9508, 0.7653], ["Nb", 0.0035, 0.6664, 0.6522], ["Nb", 0.0079, 0.8845, 0.3749], ["Nb", 0.8746, 0.9006, 0.6048], ["O", 0.8466, 0.4999, 0.4808], ["O", 0.1411, 0.0566, 0.4098], ["O", 0.7106, 0.7261, 0.6321], ["Nb", 0.6329, 0.1956, 0.819], ["O", 0.0182, 0.102, 0.6164], ["Nb", 0.5851, 0.5959, 0.5799], ["O", 0.7024, 0.2286, 0.451], ["Nb", 0.9548, 0.2489, 0.8338], ["O", 0.5161, 0.8971, 0.4524], ["O", 0.0103, 0.901, 0.5568], ["O", 0.4974, 0.0876, 0.3702], ["O", 0.2473, 0.6295, 0.5345], ["O", 0.3862, 0.263, 0.3591], ["O", 0.6961, 0.996, 0.3572], ["Nb", 0.2129, 0.9585, 0.5318], ["O", 0.331, 0.0637, 0.4759], ["Nb", 0.676, 0.3457, 0.497], ["O", 0.1974, 0.8154, 0.2333], ["O", 0.3897, 0.4375, 0.5812], ["O", 0.9321, 0.6766, 0.348], ["O", 0.8411, 0.2036, 0.6432], ["O", 0.9913, 0.4381, 0.8251], ["O", 0.4683, 0.7341, 0.3458], ["O", 0.3798, 0.1024, 0.2498], ["O", 0.1089, 0.7869, 0.4983], ["O", 0.2427, 0.1461, 0.5621], ["O", 0.1812, 0.679, 0.6435], ["O", 0.6605, 0.2344, 0.5631], ["O", 0.8889, 0.8405, 0.7652], ["O", 0.9885, 0.8362, 0.6592], ["O", 0.9049, 0.0495, 0.8197], ["O", 0.0366, 0.7126, 0.7379], ["O", 0.0992, 0.5175, 0.7325], ["Nb", 0.6163, 0.0543, 0.4114], ["O", 0.6653, 0.5276, 0.5326], ["O", 0.3269, 0.5086, 0.8464], ["O", 0.089, 0.2571, 0.8807], ["O", 0.8724, 0.6051, 0.8215], ["O", 0.3709, 0.5185, 0.7341], ["Nb", 0.7451, 0.6595, 0.7927], ["O", 0.9278, 0.6274, 0.5866], ["Nb", 0.6614, 0.0918, 0.6068], ["O", 0.5221, 0.9384, 0.6483], ["O", 0.5931, 0.1855, 0.6731], ["O", 0.1578, 0.347, 0.6575], ["Nb", 0.664, 0.8918, 0.503], ["O", 0.6607, 0.7733, 0.4362], ["O", 0.5388, 0.9465, 0.5485], ["Nb", 0.2196, 0.479, 0.4777], ["O", 0.2656, 0.7988, 0.4005], ["O", 0.4577, 0.0829, 0.7912], ["Nb", 0.3721, 0.7634, 0.5809], ["O", 0.3933, 0.6557, 0.6379], ["Zr", 0.4544, 0.989, 0.7187], ["O", 0.7732, 0.1788, 0.8621], ["O", 0.567, 0.5107, 0.8251], ["O", 0.666, 0.6386, 0.333], ["O", 0.1609, 0.6083, 0.3167], ["O", 0.3764, 0.6109, 0.4431], ["Nb", 0.4051, 0.4087, 0.7817], ["O", 0.6499, 0.1399, 0.2728], ["Nb", 0.1454, 0.102, 0.8624], ["O", 0.4801, 0.3255, 0.7342], ["O", 0.57, 0.26, 0.8755], ["O", 0.3003, 0.899, 0.5806], ["Nb", 0.9852, 0.1923, 0.6825], ["O", 0.9027, 0.5846, 0.2545], ["Nb", 0.2051, 0.2823, 0.5875], ["Nb", 0.3253, 0.2122, 0.429], ["O", 0.5944, 0.4064, 0.2634], ["O", 0.9978, 0.9518, 0.9016], ["O", 0.8685, 0.9053, 0.3435], ["O", 0.7658, 0.7887, 0.5356], ["H", 0.3704, 0.1468, 0.2175], ["H", 0.6811, 0.0907, 0.2975], ["H", 0.257, 0.9185, 0.2377], ["H", 0.5978, 0.0746, 0.2441], ["H", 0.4719, 0.2246, 0.8885], ["H", 0.0031, 0.9015, 0.9328], ["H", 0.2525, 0.439, 0.8696], ["H", 0.3986, 0.5801, 0.869]]}, "definitions": "The barrier for holes is the channel's valence edge less the insulator's, and that for electrons is the insulator's conduction edge less the channel's. By our own rule, the glass's valence edge passes over one filled level for every 20 anions, which in oxides usually puts it 0.2 to 0.7 eV under the highest, and with nitrogen can put it further. Its conduction edge passes over up to as many empty levels that are spread over fewer than ten atoms.", "run_times": ["r²SCAN and HSE06 on the channel in our DFT code, 2 runs (3 to 12 atoms): 22 to 28 s each on 16 vCPUs (AMD EPYC, Intel Xeon).", "melt, quench and vibrations of the glass with PET-MAD, 6 runs (100 atoms): 1,898 to 2,114 s each on 4 vCPUs (AMD EPYC).", "r²SCAN relaxation of the glass in our DFT code, 6 runs (100 atoms): 199 to 458 s each on 16 vCPUs (AMD EPYC).", "levels of the glass in our DFT code, once with HSE06 and twice with dielectric-dependent PBE0, 6 runs (100 atoms): 321 to 491 s each on 16 vCPUs (AMD EPYC, Intel Xeon).", "melt and quench of the film with PET-MAD, 16 runs (119 atoms): 1,903 to 3,352 s each on 4 vCPUs (AMD EPYC).", "relaxation of the sheet on the film with PET-MAD and D3, 16 runs (155 atoms): 372 to 665 s each on 4 vCPUs (AMD EPYC, Intel Xeon).", "r²SCAN+rVV10 relaxation of the stack in our DFT code, 16 runs (155 atoms): 57 to 175 s each on 16 vCPUs (AMD EPYC, Intel Xeon)."]}